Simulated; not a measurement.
{"formula": "Sr2HgO2I2", "space_group": "C2/m", "property": "Bader charges", "method": {"name": "r²SCAN+rVV10, with Bader's analysis of the density", "program": "our DFT code", "known_error": "In our tests on over 100 crystals, our DFT code's and VASP's mean charges of an element differed by 0.01 e in the median, and by about 0.3 e at most, in perchlorates, where our DFT code's match a calculation with all the electrons."}, "notes": ["A Bader charge is not an oxidation state: in a salt it's usually smaller, and in an alloy it also counts how the atoms share the space.", "Our own script averages the atoms' charges, and gives any maximum of the density on a bond between two like atoms of a non-metal or metalloid to those atoms.", "The values leave out spin–orbit coupling.", "The remaining notes are on the crystal's structure and ground state.", "The gap in r²SCAN+rVV10 is typically 20 to 30% too narrow, by our tests.", "With spin–orbit coupling a gap in r²SCAN+rVV10 is usually too narrow, so it needn't be nearer the real one than the gap without."], "structure": {"cell": {"a": 12.119, "b": 4.182, "c": 8.543, "beta": 123.5}, "sites": [["Sr", "4i", 0.1981, 0, 0.7845], ["Hg", "2a", 0, 0, 0], ["O", "4i", 0.1875, 0, 0.0653], ["I", "4i", 0.421, 0, 0.6359]], "relaxed_in": "r²SCAN+rVV10", "starting_structure": "a calculated one from the Alexandria database"}, "values": {"mean_charges_e": {"Sr": 1.59, "Hg": 0.78, "O": -1.25, "I": -0.74}, "mean_basin_volumes_Å3": {"Sr": 18.9, "Hg": 23.2, "O": 15.8, "I": 44.0}}, "ground_state": {"method": "r²SCAN+rVV10", "program": "our DFT code", "energy_above_hull_meV_per_atom": 0, "magnetic_order": "none"}, "run_times": {"this_property": ["Our DFT code, r²SCAN+rVV10 single point with Bader charges (7 atoms, 225 k-points): 29 s on 4 vCPUs (Intel Xeon)."]}}